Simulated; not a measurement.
{"formula": "TlRhUS3", "space_group": "Cmcm", "property": "Bader charges", "method": {"name": "r²SCAN, with Bader's analysis of the density", "program": "our DFT code", "known_error": "In our tests on over 100 crystals, our DFT code's and VASP's mean charges of an element differed by 0.01 e in the median, and by about 0.3 e at most, in perchlorates, where our DFT code's match a calculation with all the electrons."}, "notes": ["Sites are numbered by element in the order of the structure's list, and are given only where an element's atoms differ by 0.05 e or more.", "A Bader charge is not an oxidation state: in a salt it's usually smaller, and in an alloy it also counts how the atoms share the space.", "Our own script averages the atoms' charges, and gives any maximum of the density on a bond between two like atoms of a non-metal or metalloid to those atoms.", "Electrons between the atoms, as in an electride, count as an atom's unless the density has a maximum there.", "The values leave out spin–orbit coupling.", "The remaining notes are on the crystal's structure and ground state.", "A partly filled 5f shell has several states in r²SCAN, and a calculation can end in one that is up to 0.1 eV per atom above the lowest, with another gap and another ranking of the magnetic orders.", "The ground state's moments on uranium are the spins alone, without the orbital moments that spin–orbit coupling brings. The real moments on uranium, and their order, may be quite different, or they may vanish.", "r²SCAN puts the filled 5f levels of uranium too high and the empty ones too low, which can close a gap.", "r²SCAN can give a metal moments that are too large, or that the real one lacks, and can choose the wrong order."], "values": {"mean_charges_e": {"Tl": 0.61, "Rh": 0.09, "U": 2.0, "S": -0.9}, "charges_of_unlike_sites_e": {"S1": -0.8, "S2": -0.95}, "mean_basin_volumes_Å3": {"Tl": 29.2, "Rh": 17.7, "U": 18.4, "S": 24.6}}, "structure": {"cell": {"a": 3.797, "b": 14.044, "c": 10.419}, "sites": [["Tl", "4c", 0, 0.2512, 0.25], ["Rh", "4c", 0, 0.5543, 0.25], ["U", "4a", 0, 0, 0], ["S", "4c", 0, 0.9583, 0.25], ["S", "8f", 0, 0.3696, 0.5431]], "relaxed_in": "r²SCAN", "starting_structure": "a calculated one from the Alexandria database"}, "ground_state": {"method": "r²SCAN", "program": "our DFT code", "energy_above_hull_meV_per_atom": 51, "magnetic_order": "antiferromagnetic"}, "notes_on_the_results": {"notes": ["The remaining notes are on the crystal's structure and ground state.", "Spin–orbit coupling takes the ground state's density of states at the Fermi level from 0.47 to 0.57 per eV per atom."]}, "run_times": {"this_property": ["Our DFT code, r²SCAN single point with Bader charges (12 atoms, 432 k-points, spin-polarised): 7.0 min on 16 vCPUs (Intel Xeon)."]}}